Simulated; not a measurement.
{"formula": "NaCuH3", "space_group": "P-1", "property": "spin–orbit splittings at the band edges", "method": {"name": "r²SCAN with spin–orbit coupling", "program": "dft", "known_error": "In our tests on 11 semiconductors with no atom heavier than tellurium, r²SCAN's split-off energies were typically 5% under the measured ones (in Carrier and Wei, arXiv:cond-mat/0403409), while its gaps are usually too narrow, and its spin splittings have had only one test against measurement (Sakano et al., arXiv:1205.3005)."}, "notes": ["The bands, and so the gap, were made self-consistent with spin–orbit coupling, with no atom moved.", "The crystal has an inversion, which with time reversal keeps every level twofold, so no band's spins are split.", "Coordinates of k are in the reciprocal axes of the conventional cell.", "The remaining notes are on the crystal's structure and ground state.", "The gap in r²SCAN is typically 20 to 30% too narrow, by our tests."], "structure": {"cell": {"a": 4.574, "b": 5.525, "c": 5.565, "alpha": 81.69, "beta": 76.91, "gamma": 77.38}, "sites": [["Na", "1a", 0, 0, 0], ["Na", "1h", 0.5, 0.5, 0.5], ["Cu", "2i", 0.2511, 0.0196, 0.4762], ["H", "2i", 0.0416, 0.4794, 0.0527], ["H", "2i", 0.0834, 0.8102, 0.3886], ["H", "2i", 0.4638, 0.8634, 0.7]], "relaxed_in": "r²SCAN", "starting_structure": "a calculated one from the Alexandria database"}, "values": {"r²SCAN_gap_without_the_coupling_eV": 1.7, "r²SCAN_gap_with_the_coupling_eV": 1.7, "valence_top_at": "near k = (0.5, −0.12, 0.12)", "conduction_bottom_at": "near k = (0.52, 0.44, 0.27)", "valence_spin_splitting_meV": 0, "valence_spin_splitting_coefficient_α_eV_Å": 0, "conduction_spin_splitting_meV": 0, "conduction_spin_splitting_coefficient_α_eV_Å": 0}, "ground_state": {"method": "r²SCAN", "program": "dft", "energy_above_hull_meV_per_atom": 49, "magnetic_order": "none"}, "notes_on_the_results": {"notes": ["Without the coupling, neither edge is a threefold level that lies clear of the other bands, so no split-off energy is given."]}, "run_times": {"this_property": ["r²SCAN+SOC single point with band energies (10 atoms, 80 k-points, with a search for the band edges over many further k-points): 8 s on 16 vCPUs (Intel Xeon)."]}}